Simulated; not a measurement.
{"formula": "SnGeS3", "space_group": "P2_1/c", "property": "point defect", "of": {"defect": "Sb on Ge's site"}, "method": {"name": "DD-RSH-CAM supercell at one k-point, with the atoms held where r²SCAN+rVV10 left them after a search in PBEsol, and corrected for its size", "program": "VASP 6.6.1, with our DFT code for the band gap and the permittivities, and pydefect 0.10.1 for the correction", "known_error": "Seventeen donors' levels were 0.19 eV from measured ones on average, but the six deeper than 0.1 eV were 0.4 off and the worst 1.7."}, "notes": ["Charges from +1 to −1 were calculated, in a supercell of 60 atoms whose images lie 10.1 Å apart. There, at one mean-value k-point, away from Γ, VASP relaxed eleven defect structures with PBEsol, and then, with r²SCAN+rVV10, the best at each charge that the defect held. A relaxation stops, often at its first step in the second functional, once it is predicted to gain under 4 meV more in the first or 8 meV in the second, and that gain is counted. One that runs out of steps may have up to 50 meV left. The size correction (after Kumagai and Oba) uses a static permittivity of 9 to 57 by axis.", "Only the nearest neighbours are listed, so longer bonds may be left out.", "The remaining notes are on the crystal's structure and ground state.", "The gap in r²SCAN+rVV10 is typically 20 to 30% too narrow, by our tests."], "caution": "Some of these results are doubtful; see the notes after them.", "values": {"host_band_gap_eV": 2.45, "stable_charges": null, "transition_levels": [{"charges": "+1/-1", "above_valence_band_eV": null, "below_conduction_band_eV": null}]}, "structure": {"cell": {"a": 7.312, "b": 10.14, "c": 6.849, "beta": 105.2}, "sites": [["Sn", "4e", 0.1234, 0.0802, 0.2743], ["Ge", "4e", 0.3177, 0.7093, 0.4966], ["S", "4e", 0.0529, 0.6769, 0.9196], ["S", "4e", 0.2225, 0.5054, 0.415], ["S", "4e", 0.4907, 0.2159, 0.6873]], "relaxed_in": "r²SCAN+rVV10", "starting_structure": "a measured one from the Crystallography Open Database"}, "ground_state": {"method": "r²SCAN+rVV10", "program": "our DFT code", "energy_above_hull_meV_per_atom": 0, "magnetic_order": "none"}, "notes_on_the_results": {"notes": ["VASP then ran DD-RSH-CAM on two of the defect's structures and on the perfect cell, with the atoms held. Those are the states that were stable in r²SCAN or might become so, and the hybrid hasn't tested any other charge. The valence-band top is the perfect cell's highest level, moved by r²SCAN's step from its k-point to the true top, and the gap of 2.5 eV is DD-RSH-CAM's by our DFT code. These values leave out spin–orbit coupling, which hardly changes the ground state's gap. DD-RSH-CAM's share of exact exchange falls from 100% at short range to 14% at long range, which is the inverse of the crystal's electronic permittivity, and is half way between at 0.4 Å.", "As the Fermi level rises through the gap, the defect's charge seems to go from +1 to −1. (+1/−1) isn't settled: at a charge of 0, the search for a trapped hole found only one that has at most a quarter of its orbital on any one atom, and whose depth this method can't give. Such a carrier can still be a small polaron that one atom shares with its neighbours. By r²SCAN or r²SCAN+rVV10, with the self-interaction taken out, most that we examined had over two thirds of their orbital on seven atoms. Whatever that state's energy, the charges +1 and −1 cross 1.01 eV above the valence-band top and 1.44 eV below the conduction-band bottom, so the acceptor level is at least that deep. The charge of +1 may not be stable at all, since the state at a charge of 0 may lie lower.", "Counting from the valence-band top, the study from r²SCAN+rVV10's energies, in HSE06's gap of 2.2 eV, has (+1/−1) unsettled at 0.69 eV.", "At a charge of +1, it has 4 S at 2.33 to 2.40 Å, where Ge had 4 S at 2.20 to 2.25 Å. At a charge of −1, it has 4 S at 2.47 to 2.90 Å, where Ge had 4 S at 2.20 to 2.25 Å, and lies 0.4 Å off the site, and one S atom has moved 0.8 Å away from the defect's site.", "The remaining notes are on the crystal's structure and ground state.", "Learned potentials relaxed some other structures of this formula and put them higher, and DFT didn't calculate them, so one may still be lower."]}, "run_times": {"this_property": ["Our DFT code, r²SCAN DFPT permittivity and Born charges with their ground state (20 atoms, 32 k-points, further k-points of its own for the field's response): 51 s on 16 vCPUs (AMD EPYC).", "Our DFT code, RPA@r²SCAN dielectric matrix at one q-point with its ground state (20 atoms, 2 k-points, 2,044 empty bands, 150 eV screening cutoff): 61 s on 16 vCPUs (AMD EPYC).", "Our DFT code, DD-RSH-CAM single point (20 atoms, 24 k-points): 50 s on 32 vCPUs (AMD EPYC).", "Our DFT code, DD-RSH-CAM's screened stand-in single point with band energies (20 atoms, 24 k-points, bands at 2 k-points): 2.9 min on 32 vCPUs (AMD EPYC).", "Our DFT code, r²SCAN single point (20 atoms, 20 k-points): 8 s on 4 vCPUs (AMD EPYC).", "Our DFT code, r²SCAN single point (20 atoms, 90 k-points): 15 s on 16 vCPUs (AMD EPYC).", "Our DFT code, r²SCAN single point with band energies, 2 runs (20 atoms, 20 k-points): 9 s (bands at 30 k-points) and 16 s (bands at 78 k-points) on 16 vCPUs (AMD EPYC).", "Our DFT code, r²SCAN single point with band energies (20 atoms, 20 k-points, bands at 10 k-points): 10 s on 4 vCPUs (AMD EPYC).", "Our DFT code, HSE06 single point with band energies (20 atoms, 24 k-points, bands at 2 k-points): 2.1 min on 32 vCPUs (AMD EPYC).", "Our DFT code, r²SCAN single point with band energies (20 atoms, 40 k-points, bands at 4 k-points): 20 s on 4 vCPUs (AMD EPYC).", "Our DFT code, r²SCAN DFPT Γ-point phonons, permittivity and Born charges with their ground state (20 atoms, 32 k-points, further k-points of its own for the field's response): 88 s on 16 vCPUs (AMD EPYC).", "Our DFT code, r²SCAN DFPT Γ-point phonons with their ground state (20 atoms, 120 k-points): 2.5 min on 16 vCPUs (AMD EPYC).", "pydefect, finite-size charge corrections, 19 runs: 2 to 6 s each on 4 vCPUs (AMD EPYC), summing to 69 s.", "Its runs, timed or not, include those on the perfect crystal, and the semilocal search for the defect's structures."]}}